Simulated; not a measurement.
{"series": "Core levels of the products of the adsorption of CF2 on amorphous SiO₂", "what_changes": "how the surface is ended", "about": "These values are gathered from the members' own records, and the series may have further members that aren't given here. A pair of members is compared in the methods that have both. The methods disagree on it if two put it in opposite orders, each by more than any stated margin, and it's otherwise too close to tell if one is within that margin. Signs are counted likewise. A percentage is null where the mean size is within the margin. Agreement between methods doesn't show that they're right.", "quantities": [{"quantity": "C 1s binding energy from the clean face's vacuum level, in eV", "methods_and_checks": ["Plane-wave PAW DFT in VASP 6.6.1, as the difference of total energies with and without a core hole, corrected on a surface for the hole's periodic images. Each functional takes the same structure, which r²SCAN+rVV10 in our DFT code relaxed, mostly from a learned potential's proposal. Each element's binding energies are tied to one measured line, so the functionals' agreement on their size shows little, and it's their changes between members that test them. The runs have a frozen core, and on our test molecules r²SCAN's 2p shifts of Al, Si, P and S were on average 6 to 7% larger than all-electron PySCF's, by up to 0.6 eV, and some metals' were off by as large a share or more. A small shift whose initial- and final-state parts nearly cancel can be off by a larger one. A member with unlike atoms of an element gives the sort that its note names. Unless the quantity names an element, that atom can be of another element from one member to the next, as the one that binds comes first. Outside metals each face has its own zero, its vacuum level, so a change of binding energy between faces includes that of their potentials, and spectra wouldn't show it as it stands. Members can differ in their site and coverage, and their own records have the known errors."], "members": [{"member": "amorphous SiO₂ with 4.1 Si–CH₃ per nm²", "note": "1s of C in CHF2, bonded to H and 2 F, and to C of the surface; its sort is unchecked against measurements", "r²SCAN": 294.59, "HSE06": 294.73, "PBEsol": 294.44}, {"member": "amorphous SiO₂ with 4.1 F per nm²", "note": "1s of C in CF2, bonded to 2 F, and to O and Si of the surface; its sort is unchecked against measurements", "r²SCAN": 296.66, "HSE06": 296.91, "PBEsol": 296.51}, {"member": "amorphous SiO₂ with 4.1 OH per nm²", "note": "1s of C in CF2, bonded to 2 F, and to O and Si of the surface; its sort is unchecked against measurements", "r²SCAN": 296.12, "HSE06": 296.35, "PBEsol": 296.0}, {"member": "dried amorphous SiO₂, with strained, exposed Si and 1.4 free OH per nm²", "note": "1s of C in CF2, bonded to 2 F, and to O and Si of the surface; its sort is unchecked against measurements", "r²SCAN": 296.48, "HSE06": 296.73, "PBEsol": 296.36}], "agreement": {"margin": 0.1, "all methods": {"on_each_member's_sign": {"agree": 4, "disagree": 0}, "on_each_pair's_order": {"agree": 6, "disagree": 0}}, "HSE06 against r²SCAN": {"on_each_member's_sign": {"agree": 4, "disagree": 0}, "on_each_pair's_order": {"agree": 6, "disagree": 0}, "mean_difference": 0.218, "mean_absolute_difference_as_percent_of_the_mean_size": 0.1, "mean_absolute_difference_in_changes_between_members_as_percent_of_their_mean_size": 5.3}, "PBEsol against r²SCAN": {"on_each_member's_sign": {"agree": 4, "disagree": 0}, "on_each_pair's_order": {"agree": 6, "disagree": 0}, "mean_difference": -0.135, "mean_absolute_difference_as_percent_of_the_mean_size": 0.0, "mean_absolute_difference_in_changes_between_members_as_percent_of_their_mean_size": 1.8}}}, {"quantity": "shift from free CF2's C bonded to 2 F, in eV", "methods_and_checks": ["Plane-wave PAW DFT in VASP 6.6.1, as the difference of total energies with and without a core hole, corrected on a surface for the hole's periodic images. Each functional takes the same structure, which r²SCAN+rVV10 in our DFT code relaxed, mostly from a learned potential's proposal. Each element's binding energies are tied to one measured line, so the functionals' agreement on their size shows little, and it's their changes between members that test them. The runs have a frozen core, and on our test molecules r²SCAN's 2p shifts of Al, Si, P and S were on average 6 to 7% larger than all-electron PySCF's, by up to 0.6 eV, and some metals' were off by as large a share or more. A small shift whose initial- and final-state parts nearly cancel can be off by a larger one. A member with unlike atoms of an element gives the sort that its note names. Unless the quantity names an element, that atom can be of another element from one member to the next, as the one that binds comes first. Outside metals each face has its own zero, its vacuum level, so a change of binding energy between faces includes that of their potentials, and spectra wouldn't show it as it stands. Members can differ in their site and coverage, and their own records have the known errors."], "members": [{"member": "amorphous SiO₂ with 4.1 Si–CH₃ per nm²", "note": "1s of C in CHF2, bonded to H and 2 F, and to C of the surface; counted from free CF2's C bonded to 2 F; its sort is unchecked against measurements", "r²SCAN": -3.61, "HSE06": -3.84, "PBEsol": -3.68}, {"member": "amorphous SiO₂ with 4.1 F per nm²", "note": "1s of C in CF2, bonded to 2 F, and to O and Si of the surface; counted from free CF2's C bonded to 2 F; its sort is unchecked against measurements", "r²SCAN": -1.54, "HSE06": -1.66, "PBEsol": -1.61}, {"member": "amorphous SiO₂ with 4.1 OH per nm²", "note": "1s of C in CF2, bonded to 2 F, and to O and Si of the surface; counted from free CF2's C bonded to 2 F; its sort is unchecked against measurements", "r²SCAN": -2.08, "HSE06": -2.22, "PBEsol": -2.11}, {"member": "dried amorphous SiO₂, with strained, exposed Si and 1.4 free OH per nm²", "note": "1s of C in CF2, bonded to 2 F, and to O and Si of the surface; counted from free CF2's C bonded to 2 F; its sort is unchecked against measurements", "r²SCAN": -1.71, "HSE06": -1.84, "PBEsol": -1.75}], "agreement": {"margin": 0.1, "all methods": {"on_each_member's_sign": {"agree": 4, "disagree": 0}, "on_each_pair's_order": {"agree": 6, "disagree": 0}}, "HSE06 against r²SCAN": {"on_each_member's_sign": {"agree": 4, "disagree": 0}, "on_each_pair's_order": {"agree": 6, "disagree": 0}, "mean_difference": -0.155, "mean_absolute_difference_as_percent_of_the_mean_size": 6.9, "mean_absolute_difference_in_changes_between_members_as_percent_of_their_mean_size": 5.2}, "PBEsol against r²SCAN": {"on_each_member's_sign": {"agree": 4, "disagree": 0}, "on_each_pair's_order": {"agree": 6, "disagree": 0}, "mean_difference": -0.0525, "mean_absolute_difference_as_percent_of_the_mean_size": 2.3, "mean_absolute_difference_in_changes_between_members_as_percent_of_their_mean_size": 2.3}}}, {"quantity": "F 1s binding energy from the clean face's vacuum level, in eV", "methods_and_checks": ["Plane-wave PAW DFT in VASP 6.6.1, as the difference of total energies with and without a core hole, corrected on a surface for the hole's periodic images. Each functional takes the same structure, which r²SCAN+rVV10 in our DFT code relaxed, mostly from a learned potential's proposal. Each element's binding energies are tied to one measured line, so the functionals' agreement on their size shows little, and it's their changes between members that test them. The runs have a frozen core, and on our test molecules r²SCAN's 2p shifts of Al, Si, P and S were on average 6 to 7% larger than all-electron PySCF's, by up to 0.6 eV, and some metals' were off by as large a share or more. A small shift whose initial- and final-state parts nearly cancel can be off by a larger one. A member with unlike atoms of an element gives the sort that its note names. Unless the quantity names an element, that atom can be of another element from one member to the next, as the one that binds comes first. Outside metals each face has its own zero, its vacuum level, so a change of binding energy between faces includes that of their potentials, and spectra wouldn't show it as it stands. Members can differ in their site and coverage, and their own records have the known errors."], "members": [{"member": "amorphous SiO₂ with 4.1 Si–CH₃ per nm²", "note": "1s of F in CHF2, bonded to C; its sort is unchecked against measurements", "r²SCAN": 691.88, "HSE06": 691.88, "PBEsol": 691.86}, {"member": "amorphous SiO₂ with 4.1 F per nm²", "note": "1s of F in CF2, bonded to C; its sort is unchecked against measurements", "r²SCAN": 692.86, "HSE06": 692.87, "PBEsol": 692.82}, {"member": "amorphous SiO₂ with 4.1 OH per nm²", "note": "1s of F in CF2, bonded to C; its sort is unchecked against measurements", "r²SCAN": 692.31, "HSE06": 692.32, "PBEsol": 692.3}, {"member": "dried amorphous SiO₂, with strained, exposed Si and 1.4 free OH per nm²", "note": "1s of F in CF2, bonded to C; its sort is unchecked against measurements", "r²SCAN": 692.81, "HSE06": 692.84, "PBEsol": 692.81}], "agreement": {"margin": 0.1, "all methods": {"on_each_member's_sign": {"agree": 4, "disagree": 0}, "on_each_pair's_order": {"agree": 5, "disagree": 0, "too_close_to_tell": 1}}, "HSE06 against r²SCAN": {"on_each_member's_sign": {"agree": 4, "disagree": 0}, "on_each_pair's_order": {"agree": 5, "disagree": 0, "too_close_to_tell": 1}, "mean_difference": 0.0125, "mean_absolute_difference_as_percent_of_the_mean_size": 0.0, "mean_absolute_difference_in_changes_between_members_as_percent_of_their_mean_size": 2.6}, "PBEsol against r²SCAN": {"on_each_member's_sign": {"agree": 4, "disagree": 0}, "on_each_pair's_order": {"agree": 5, "disagree": 0, "too_close_to_tell": 1}, "mean_difference": -0.0175, "mean_absolute_difference_as_percent_of_the_mean_size": 0.0, "mean_absolute_difference_in_changes_between_members_as_percent_of_their_mean_size": 3.8}}}, {"quantity": "shift from free CF2's F bonded to C, in eV", "methods_and_checks": ["Plane-wave PAW DFT in VASP 6.6.1, as the difference of total energies with and without a core hole, corrected on a surface for the hole's periodic images. Each functional takes the same structure, which r²SCAN+rVV10 in our DFT code relaxed, mostly from a learned potential's proposal. Each element's binding energies are tied to one measured line, so the functionals' agreement on their size shows little, and it's their changes between members that test them. The runs have a frozen core, and on our test molecules r²SCAN's 2p shifts of Al, Si, P and S were on average 6 to 7% larger than all-electron PySCF's, by up to 0.6 eV, and some metals' were off by as large a share or more. A small shift whose initial- and final-state parts nearly cancel can be off by a larger one. A member with unlike atoms of an element gives the sort that its note names. Unless the quantity names an element, that atom can be of another element from one member to the next, as the one that binds comes first. Outside metals each face has its own zero, its vacuum level, so a change of binding energy between faces includes that of their potentials, and spectra wouldn't show it as it stands. Members can differ in their site and coverage, and their own records have the known errors."], "members": [{"member": "amorphous SiO₂ with 4.1 Si–CH₃ per nm²", "note": "1s of F in CHF2, bonded to C; counted from free CF2's F bonded to C; its sort is unchecked against measurements", "r²SCAN": -3.61, "HSE06": -3.59, "PBEsol": -3.67}, {"member": "amorphous SiO₂ with 4.1 F per nm²", "note": "1s of F in CF2, bonded to C; counted from free CF2's F bonded to C; its sort is unchecked against measurements", "r²SCAN": -2.63, "HSE06": -2.6, "PBEsol": -2.71}, {"member": "amorphous SiO₂ with 4.1 OH per nm²", "note": "1s of F in CF2, bonded to C; counted from free CF2's F bonded to C; its sort is unchecked against measurements", "r²SCAN": -3.18, "HSE06": -3.14, "PBEsol": -3.23}, {"member": "dried amorphous SiO₂, with strained, exposed Si and 1.4 free OH per nm²", "note": "1s of F in CF2, bonded to C; counted from free CF2's F bonded to C; its sort is unchecked against measurements", "r²SCAN": -2.68, "HSE06": -2.63, "PBEsol": -2.72}], "agreement": {"margin": 0.1, "all methods": {"on_each_member's_sign": {"agree": 4, "disagree": 0}, "on_each_pair's_order": {"agree": 5, "disagree": 0, "too_close_to_tell": 1}}, "HSE06 against r²SCAN": {"on_each_member's_sign": {"agree": 4, "disagree": 0}, "on_each_pair's_order": {"agree": 5, "disagree": 0, "too_close_to_tell": 1}, "mean_difference": 0.035, "mean_absolute_difference_as_percent_of_the_mean_size": 1.2, "mean_absolute_difference_in_changes_between_members_as_percent_of_their_mean_size": 2.9}, "PBEsol against r²SCAN": {"on_each_member's_sign": {"agree": 4, "disagree": 0}, "on_each_pair's_order": {"agree": 5, "disagree": 0, "too_close_to_tell": 1}, "mean_difference": -0.0575, "mean_absolute_difference_as_percent_of_the_mean_size": 1.9, "mean_absolute_difference_in_changes_between_members_as_percent_of_their_mean_size": 3.8}}}, {"quantity": "shift from the substrate's own line, of a surface atom that the species has changed, in eV", "methods_and_checks": ["Plane-wave PAW DFT in VASP 6.6.1, as the difference of total energies with and without a core hole, corrected on a surface for the hole's periodic images. Each functional takes the same structure, which r²SCAN+rVV10 in our DFT code relaxed, mostly from a learned potential's proposal. Each element's binding energies are tied to one measured line, so the functionals' agreement on their size shows little, and it's their changes between members that test them. The runs have a frozen core, and on our test molecules r²SCAN's 2p shifts of Al, Si, P and S were on average 6 to 7% larger than all-electron PySCF's, by up to 0.6 eV, and some metals' were off by as large a share or more. A small shift whose initial- and final-state parts nearly cancel can be off by a larger one. A member with unlike atoms of an element gives the sort that its note names. Unless the quantity names an element, that atom can be of another element from one member to the next, as the one that binds comes first. Outside metals each face has its own zero, its vacuum level, so a change of binding energy between faces includes that of their potentials, and spectra wouldn't show it as it stands. Members can differ in their site and coverage, and their own records have the known errors."], "members": [{"member": "amorphous SiO₂ with 4.1 F per nm²", "note": "2p3/2 of surface Si bonded to 3 O, and to C of the species; its sort is unchecked against measurements", "r²SCAN": -0.56, "HSE06": -0.52, "PBEsol": -0.53}, {"member": "amorphous SiO₂ with 4.1 OH per nm²", "note": "2p3/2 of surface Si bonded to 3 O, and to C of the species; its sort is unchecked against measurements", "r²SCAN": -0.55, "HSE06": -0.5, "PBEsol": -0.49}, {"member": "dried amorphous SiO₂, with strained, exposed Si and 1.4 free OH per nm²", "note": "1s of surface O bonded to Si, and to C of the species; its sort is unchecked against measurements", "r²SCAN": 0.62, "HSE06": 0.64, "PBEsol": 0.63}], "agreement": {"margin": 0.1, "all methods": {"on_each_member's_sign": {"agree": 3, "disagree": 0}, "on_each_pair's_order": {"agree": 2, "disagree": 0, "too_close_to_tell": 1}}, "HSE06 against r²SCAN": {"on_each_member's_sign": {"agree": 3, "disagree": 0}, "on_each_pair's_order": {"agree": 2, "disagree": 0, "too_close_to_tell": 1}, "mean_difference": 0.0367, "mean_absolute_difference_as_percent_of_the_mean_size": 6.4, "mean_absolute_difference_in_changes_between_members_as_percent_of_their_mean_size": 2.5}, "PBEsol against r²SCAN": {"on_each_member's_sign": {"agree": 3, "disagree": 0}, "on_each_pair's_order": {"agree": 2, "disagree": 0, "too_close_to_tell": 1}, "mean_difference": 0.0333, "mean_absolute_difference_as_percent_of_the_mean_size": 5.8, "mean_absolute_difference_in_changes_between_members_as_percent_of_their_mean_size": 4.2}}}]}